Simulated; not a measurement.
{"step": "SiCl3N(CH3)2* → SiCl2N(CH3)2* + Cl*", "face": "Mo₃Si(110)", "about": "Part of a network of reactions for the thermal atomic layer deposition of Mo3Si on itself. The slab was cut from the crystal at rev-vdW-DF2's lattice (a = 4.891 Å), and is 6.7 Å thick, with its lowest 44% of atoms held and Si outermost. In rev-vdW-DF2 it had the lowest surface energy of 15 endings of 5 low-index faces that aren't polar, each in its smallest cell, at chemical potentials midway between those of the film's equilibria with its two neighbouring solids. In rev-vdW-DF2's tests of this slab with Cl, CO and an adatom, a finer k-mesh than the energies' moved an energy of adsorption by up to 0.008 eV (0.5%), a wider cell (where the site was the same) by 0.005 eV (0.3%), and more held layers by 0.05 eV (3.1%), where the percentages are of those energies' mean size.", "method": "Plane-wave PAW DFT in our DFT code. rev-vdW-DF2 made the structures and vibrations, from starts that learned potentials proposed, and r²SCAN+rVV10, optB88-vdW and RPBE are single points on those structures. optB88-vdW is close kin to rev-vdW-DF2, so their agreement shows little, and RPBE has no dispersion, so it binds large fragments too weakly. A star marks what is adsorbed. Each fragment is alone in its cell on a clean face, where a film that grows is crowded and rough. Energies are electronic, with no zero-point energy unless they say so. The slab is Mo48Si24, with its lowest 32 atoms held, in a cell of 1.35 nm² by 25 Å, with a dipole correction. Its k-mesh is 2×2 shifted for structures and 3×3 shifted for energies, which are extrapolated from a Gaussian smearing of 0.2 eV. Each energy had a search for lower electronic states. rev-vdW-DF2's also tested for a magnet, and the other methods have spin only where it found one. Wavenumbers are with the slab held still, so by the reduced mass the stretch of a bond to one of its atoms is too low, by up to about half where that atom is much the lighter. Reactants and products are each at their lowest found, and apart, from runs that aren't among those timed here. For a metal complex that any cycle doses, a whole silane, H2, O2, O3 and N2O, that is only among the forms in which it lands from the gas. Free molecules and solids were relaxed in rev-vdW-DF2 too, in cells and meshes of their own, and each method has one cutoff for them and the slab. Atoms count as bonded within 1.22 times the sum of their covalent radii plus 0.1 Å, and hollows of different stacking aren't told apart.", "search": "The learned potential PET-MAD began 18 scans and 40 guesses with the bonds half made, and refined the lowest, which it also tried at 24 other places. Another learned potential climbed from 32 copies of the lowest tops. DFT tried 3 of the lowest paths, and a lower one may exist. Moves between sites and conformers are taken to be faster than the step. One calculator jumped between all these structures, which is the likely cause of any warning on its trajectory's energy.", "known_errors": ["Against 15 barriers of small molecules on Ru, Rh, Ir and NiAl, derived from measurements (three are those of functionals that match molecular beams, one of them RPBE), the mean absolute error was 0.41 eV (46% of the mean size) in rev-vdW-DF2, 0.50 (55%) in r²SCAN+rVV10, 0.35 (39%) in optB88-vdW and 0.16 (18%) in RPBE. On average rev-vdW-DF2 put the 7 from the gas 0.56 eV (77%) too low, the 5 splittings on the surface 0.29 eV (31%) too low and the 3 recombinations 0.28 eV (22%) too high. In rev-vdW-DF2, 29 differences between them of over 0.2 eV (0.87 on average) were 58% off, and 86% had the right sign. So rev-vdW-DF2 missed our pass mark (0.2 eV and 25%, with differences under 50% off and 85% right in sign). RPBE met it. Trends between faces are barely tested. No measured case had a halogen, a precursor or a large ligand, or was on Mo or a silicide.", "A random 162 steps were searched again on PET-MAD alone, about three times as hard and from another seed. In rev-vdW-DF2 its top was over 0.1 eV lower (about 14% of a typical barrier) in 24, and that much higher in 11. Only 10 of the lower ones were converged saddles that lead to the products, and those were at most 0.5 eV lower.", "As a test of the program alone, VASP made r²SCAN+rVV10 single points on the same structures for 1099 steps of smaller fragments without spin. Its barriers differed from our DFT code's by a mean 0.004 eV (0.6% of their mean size), and by at most 0.03."], "outcome": "The top is a saddle that was converged on DFT's forces, with a negative curvature along its mode. DFT relaxations from its two sides gave the structures before and after it. Those could stop at 0.05 eV/Å, so either may be a shelf and no true minimum.", "top_above_the_reactants_eV": {"rev-vdW-DF2": 0.4, "r²SCAN+rVV10": 0.47, "optB88-vdW": 0.46, "RPBE": 0.66, "range": "0.26 eV, 52% of their mean size (0.07 eV without RPBE)"}, "top_above_the_free_molecule_eV": {"rev-vdW-DF2": -0.4, "r²SCAN+rVV10": -0.39, "optB88-vdW": -0.44, "RPBE": 1.16, "range": "1.60 eV, 268% of their mean size (0.05 eV without RPBE)", "signs": "differ, but only by RPBE's"}, "reaction_energy_eV": {"rev-vdW-DF2": -1.16, "r²SCAN+rVV10": -1.03, "optB88-vdW": -1.05, "RPBE": -0.85, "range": "0.31 eV, 30% of their mean size (0.13 eV without RPBE)", "signs": "agree"}, "rates": {"about": "By transition-state theory, at kT/h over the highest in free energy of the top and the two sides, with no tunnelling, diffusion or count of equivalent paths. Where two fragments meet, a constant is per site, and is to be multiplied by both coverages. The adsorbate's atoms vibrate harmonically on a rigid slab, with imaginary modes and those under 50 cm⁻¹ raised to that, which understates the entropy of what is loosely bound.", "°C": [200, 300, 400], "forward": {"rev-vdW-DF2_zero_point_change_to_the_top_eV": 0.0, "rev-vdW-DF2_prefactor_over_the_top_at_300_°C_per_s": "1.3e+11", "log10_rate_constant_per_s": {"rev-vdW-DF2": [6.8, 7.6, 8.1], "r²SCAN+rVV10": [6.1, 6.9, 7.5], "optB88-vdW": [6.2, 7.1, 7.7], "RPBE": [4.0, 5.3, 6.1], "range": [2.8, 2.3, 2.0], "range_without_RPBE": [0.7, 0.7, 0.6]}}, "backward": {"rev-vdW-DF2_zero_point_change_to_the_top_eV": 0.01, "rev-vdW-DF2_prefactor_over_the_top_at_300_°C_per_s": "2.1e+12", "log10_rate_constant_per_s": {"rev-vdW-DF2": [-4.4, -1.5, 0.6], "r²SCAN+rVV10": [-3.8, -1.0, 1.0], "optB88-vdW": [-3.8, -1.0, 1.0], "RPBE": [-3.9, -1.1, 0.9], "range": [0.6, 0.5, 0.4], "range_without_RPBE": [0.6, 0.5, 0.4]}}, "from_the_gas": {"about": "Of an ideal gas that is trapped at every collision, and then either leaves or takes this step, on 15 sites a nm².", "collisions_per_site_and_s_at_10_Pa": [6000.0, 5500.0, 5100.0], "log10_chance_per_collision": {"rev-vdW-DF2": [-2.9, -3.5, -3.8], "r²SCAN+rVV10": [-3.0, -3.5, -3.9], "optB88-vdW": [-2.4, -3.1, -3.5], "RPBE": [-19.5, -17.2, -15.5], "range": [17.1, 14.1, 12.0], "range_without_RPBE": [0.6, 0.4, 0.4]}}}, "in_rev-vdW-DF2": {"apart": {"SiCl3N(CH3)2*": "Cl to 1 Mo", "SiCl2N(CH3)2*": "N to 1 Si; Si to 1 Mo and 1 Si; Cl to 1 Mo", "Cl*": "Cl to 1 Mo and 1 Si"}, "along_the_path": {"before": {"eV_against_the_top_on_the_structures_mesh": -0.41, "parting_Si10–Cl13_Å": 2.04, "bonded": "Cl to 1 Mo"}, "top": {"eV_against_the_top_on_the_structures_mesh": 0.0, "parting_Si10–Cl13_Å": 2.13, "bonded": "N to 1 Mo; Si to 1 Si; Cl to 1 Mo"}, "after": {"eV_against_the_top_on_the_structures_mesh": -0.74, "parting_Si10–Cl13_Å": 3.76, "bonded": "N to 1 Mo; Si to 1 Si; Cl to 1 Mo"}}, "at_the_top": {"bonds_to_the_slab_Å": {"N5–Mo(s)": [2.46], "Si10–Si(s)": [2.81], "Cl13–Mo(s)": [2.67]}, "own_bonds_Å": {"C1–N5": 1.5, "N5–C6": 1.49, "N5–Si10": 1.81, "Si10–Cl11": 2.1, "Si10–Cl12": 2.12, "Si10–Cl13": 2.13}, "bader_charge_e": -0.19, "bader_charges_e": {"C1": 0.26, "N5": -1.37, "C6": 0.27, "Si10": 2.63, "Cl11": -0.71, "Cl12": -0.72, "Cl13": -0.71}, "work_function_eV": {"clean": 4.7, "with_it": 4.55}, "d_band_centre_of_the_bonded_atoms_when_clean_eV": -0.28, "largest_move_of_a_slab_atom_Å": 0.22, "wavenumbers_cm-1": "69i 38 58 74 88 101 121 148 205 215 232 241 278 292 303 322 402 416 466 523 634 858 977 1064 1082 1128 1193 1378 1399 1414 1423 1432 1439 2917 2935 2988 3010 3027 3030", "structure_Å": "C1 0.00 0.00 2.51; H2 -0.19 -0.03 3.60; H3 0.79 -0.72 2.27; H4 -0.91 -0.28 1.96; N5 0.45 1.36 2.09; C6 1.75 1.64 2.77; H7 2.53 1.01 2.31; H8 1.68 1.42 3.85; H9 2.04 2.69 2.64; Si10 -0.83 2.53 2.58; Cl11 -2.79 1.83 2.83; Cl12 -0.47 2.75 4.66; Cl13 -0.33 4.56 2.17; Mo(s) 0.52 1.48 -0.37; Si(s) -1.89 2.37 -0.01; Mo(s) -0.31 4.53 -0.50"}}, "notes": ["SiCl3N(CH3)2* is taken as it lands from the gas, with no full bond from its Si to the slab. A form with one may be much lower, and may be the one in which it lands on another face.", "In RPBE the reactant lies above the free molecule at this structure, so that method's rates here mean little."], "run_times": ["a search for a fragment's poses with the learned potential PET-MAD (85 atoms): 1,436 s on 16 vCPUs (Intel Xeon).", "a search for a step's saddles with the learned potential PET-MAD (85 atoms): 1,274 s on 16 vCPUs (AMD EPYC).", "rev-vdW-DF2 search for a saddle and its ends in our DFT code, with the learned potential PET-MAD choosing the steps, 2 runs (85 atoms): 778 to 5,152 s each on 16 vCPUs (AMD EPYC).", "rev-vdW-DF2 relaxation of a slab in our DFT code (72 atoms): 31 s on 16 vCPUs (AMD EPYC).", "rev-vdW-DF2 single point on a slab in our DFT code, with a search for lower electronic states, 3 runs (72 to 85 atoms): 15 to 287 s each on 16 vCPUs (AMD EPYC).", "r²SCAN+rVV10 single point on a slab in our DFT code, with a search for lower electronic states, 2 runs (72 to 85 atoms): 108 to 160 s each on 16 vCPUs (AMD EPYC).", "optB88-vdW single point on a slab in our DFT code, with a search for lower electronic states, 2 runs (72 to 85 atoms): 43 to 146 s each on 16 vCPUs (AMD EPYC).", "RPBE single point on a slab in our DFT code, with a search for lower electronic states, 2 runs (72 to 85 atoms): 35 to 41 s each on 16 vCPUs (AMD EPYC).", "searches for saddles and their ends with a learned potential, and not DFT (85 atoms): 22 s on one shared H100.", "rev-vdW-DF2 force constants of an adsorbate by finite differences in our DFT code, 3 runs (85 atoms): 409 to 632 s each on 16 vCPUs (AMD EPYC)."]}